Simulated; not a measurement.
{"formula": "Y5Rh2Te2", "space_group": "Cmce", "property": "relaxed structure and formation energy", "method": {"name": "r²SCAN+rVV10", "program": "dft", "known_error": "On compounds with a large volume per atom in our tests, it missed measured formation enthalpies by 0.06 eV per atom and volumes by 1.7% on average. Its competing phases and elements may have used any of our builds. Put on one zero, their energies agreed within 0.13 meV per atom in nine of ten, but about one magnetic run in fifty ended in another state."}, "notes": ["A learned potential took the relaxation's first steps, and DFT finished it. No distortion of lower symmetry was looked for, except any that an order of spins or orbitals brings, so the crystal may be unstable against one.", "The values with spin–orbit coupling rest on a further run, with no atom moved and the spins started along c. All the others leave it out.", "The hull is built from a list of measured and predicted phases of these elements, in the same method. Most of those were relaxed by a learned potential and then loosely by DFT, which in a few left the potential's cell as it was.", "In our tests the cohesive energies of 22 transition metals missed by 0.4 eV per atom on average, and a compound carries its elements' errors in proportion.", "The states at the Fermi level are averaged over about 0.1 eV.", "A label such as Y1 counts that element's sites, in the structure's order.", "The formation energy is relative to hcp Y (ferromagnetic in r²SCAN+rVV10, unlike the real metal; the moments lower that metal by about 40 meV per Y atom), fcc Rh and trigonal Te."], "caution": "Some of these results are doubtful; see the notes after them.", "structure": {"cell": {"a": 15.581, "b": 7.74, "c": 7.7}, "sites": [["Y", "4a", 0, 0, 0], ["Y", "16g", 0.1184, 0.1604, 0.3412], ["Rh", "8f", 0, 0.1391, 0.6379], ["Te", "8d", 0.2091, 0, 0]], "relaxed_in": "r²SCAN+rVV10", "before_relaxation": {"source": "a calculated one from the Alexandria database", "space_group": "Cmce", "cell": {"a": 15.643, "b": 7.819, "c": 7.769}, "sites": [["Y", "4a", 0, 0, 0], ["Y", "16g", 0.118, 0.1603, 0.3414], ["Rh", "8f", 0, 0.1389, 0.6374], ["Te", "8d", 0.2097, 0, 0]]}}, "values": {"formation_energy_eV_per_atom": -1.115, "energy_above_hull_meV_per_atom": 16, "cohesive_energy_eV_per_atom": 5.38, "band_gap_eV": 0.0, "states_at_fermi_level_per_eV_per_atom": 0.47, "unenhanced_sommerfeld_coefficient_mJ_per_K2_per_mol_of_atoms": 1.11, "density_g_per_cm3": 6.48, "volume_Å3_per_atom": 25.79, "magnetic_order": "ferromagnetic", "kind_of_order_is_decided_in_this_method": false, "net_moment_μB_per_formula_unit": 1.0, "formation_energy_with_spin_orbit_eV_per_atom": -1.11, "band_gap_with_spin_orbit_eV": 0.0, "states_at_fermi_level_with_spin_orbit_per_eV_per_atom": 0.49, "dimensions_of_bonding": 3, "is_polar": false, "nearest_neighbours_Å": {"Y–Rh": 2.87, "Y–Te": 3.2}, "neighbours": {"Y1": "4 Rh at 2.99 Å, 2 Te at 3.26 Å and 8 Y at 3.44 Å", "Y2": "3 Rh (1 at 2.87, 1 at 2.94 and 1 at 2.97 Å), 3 Te (1 at 3.20 and 2 at 3.23 Å) and 4 Y (2 at 3.44, 1 at 3.48 and 1 at 3.69 Å)", "Rh": "8 Y at 2.87 to 2.99 Å and 1 Rh at 3.03 Å", "Te": "7 Y (2 at 3.20, 4 at 3.23 and 1 at 3.26 Å)"}, "lowest_mixture_of_other_formulas": [{"formula": "Y6RhTe5", "space_group": "C2/m", "share_of_atoms": 0.533, "formation_energy_eV_per_atom": -1.486, "structure_is_by_analogy": true}, {"formula": "Y5Rh3", "space_group": "P4/ncc", "share_of_atoms": 0.444, "formation_energy_eV_per_atom": -0.718, "structure_is_by_analogy": true}, {"formula": "YRh", "space_group": "Pm-3m", "share_of_atoms": 0.022, "formation_energy_eV_per_atom": -0.863, "structure_is_from": "the Materials Project"}], "energy_above_that_mixture_meV_per_atom": 16}, "notes_on_the_results": {"notes": ["Through its 2 Te, Y1 shares corners with 12 Y (Y–Te–Y 64 to 147°). Through its 3 Te, Y2 shares edges with 2 Y, and corners with 14 Y (Y–Te–Y 64 to 147°). That count leaves out Rh.", "Another structure of this formula, one built by analogy with a form of Y₅Ni₂Te₂, in space group Pnma, lies 2 meV per atom below the crystal, which counts as a tie, and its volume is about 2% larger.", "The relaxed crystal is itself among the listed phases, one from Alexandria.", "The magnetic order is undecided, since a rougher run with opposed spins, which are slight within the atomic spheres, ended near or below parallel spins and wasn't followed up. DFT often gives a metal weak moments that the real one lacks, so this one's may not be real."]}, "run_times": {"relaxation_and_ground_state": ["The learned potential PET-MAD, first guess at the structure, which DFT may not use (18 atoms): 9 s on 4 vCPUs (Intel Xeon).", "r²SCAN+rVV10 single point, 9 runs (18 atoms): from 15 s (3×3×3 k-mesh, spin-polarised) to 5.9 min (90 k-points, spin-polarised, light settings) on 4 vCPUs, summing to 16 min.", "r²SCAN+rVV10 single point, 4 runs (18 atoms): from 10 s (200 k-points) to 37 s (90 k-points, spin-polarised, light settings) on 16 vCPUs, summing to 94 s.", "r²SCAN+rVV10 relaxation (18 atoms, 90 k-points, spin-polarised, 5 steps): 2.8 min on 4 vCPUs (Intel Xeon Platinum 8488C).", "r²SCAN+rVV10 relaxation (18 atoms, 90 k-points, 5 steps): 11 s on 16 vCPUs (AMD EPYC).", "r²SCAN+rVV10 single point with band energies (18 atoms, 200 k-points, bands at 95 k-points, spin-polarised): 40 s on 16 vCPUs (AMD EPYC).", "r²SCAN+rVV10 single point with density of states (18 atoms, 48 k-points, 384-point k-mesh for the density of states, spin-polarised): 2.4 min on 4 vCPUs (Intel Xeon 6975P-C).", "r²SCAN+rVV10+SOC single point with density of states (18 atoms, 48 k-points, 384-point k-mesh for the density of states): 95 s on 16 vCPUs (Intel Xeon 6975P-C).", "Together these used 2.5 vCPU-hours."]}}